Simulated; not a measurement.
{"formula": "Ba2MnO4", "space_group": "Pnma", "property": "magnetic ground state among collinear orders", "method": {"name": "r²SCAN+U (U = 1.7 eV on Mn)", "program": "dft", "known_error": "On oxides and halides with a U in our tests, it told rightly whether a magnet has a net moment or is an antiferromagnet in 158 of 184, missed measured ordered moments by 0.3 μB on average, and gave an order to 10 of 11 that really have none. Its competing phases and elements may have used any of our builds. Put on one zero, their energies agreed within 0.13 meV per atom in nine of ten, but about one magnetic run in fifty ended in another state."}, "notes": ["The moments are spins alone, and a site's is that within a sphere whose radius is about 0.4 of its atom's shortest bond.", "A label such as O2 counts that element's sites, in the structure's order.", "In our tests on oxides, the gap in r²SCAN with a U missed measured ones by 0.5 eV on average, and was about as often too wide as too narrow."], "caution": "Some of these results are doubtful; see the notes after them.", "values": {"magnetic_order": "antiferromagnetic", "kind_of_order_is_decided_in_this_method": true, "net_moment_μB_per_formula_unit": 0.0, "site_moments_μB": {"Mn": [2.3, -2.3], "O2": [0.06, -0.06], "O1": [0.06, -0.06]}, "list_of_orders": [{"order": "the ground state's order (spins opposed in all of the Mn–Mn pairs at 4.63 Å, none at 5.31 Å and none at 5.78 Å)", "energy_meV_per_magnetic_atom": -4.8}, {"order": "spins opposed in all of the Mn–Mn pairs at 4.63 Å, all at 5.31 Å and none at 5.78 Å", "energy_meV_per_magnetic_atom": -4.8}, {"order": "spins opposed in none of the Mn–Mn pairs at 4.63 Å, half at 5.31 Å and none at 5.78 Å", "energy_meV_per_magnetic_atom": -4.5}, {"order": "spins opposed in half of the Mn–Mn pairs at 4.63 Å, all at 5.31 Å and all at 5.78 Å", "energy_meV_per_magnetic_atom": -2.8}, {"order": "parallel spins", "energy_meV_per_magnetic_atom": 0}]}, "structure": {"cell": {"a": 7.669, "b": 5.786, "c": 10.491}, "sites": [["Ba", "4c", 0.0004, 0.25, 0.1977], ["Ba", "4c", 0.3585, 0.25, 0.9172], ["Mn", "4c", 0.288, 0.25, 0.5754], ["O", "4c", 0.0169, 0.25, 0.8919], ["O", "4c", 0.1755, 0.25, 0.4212], ["O", "8d", 0.2011, 0, 0.6418]], "relaxed_in": "r²SCAN+U (U = 1.7 eV on Mn)", "starting_structure": "a guess, made by putting other elements into another crystal's structure, and relaxing or resizing it with learned potentials"}, "ground_state": {"method": "r²SCAN+U", "program": "dft", "energy_above_hull_meV_per_atom": 89}, "notes_on_the_results": {"notes": ["By their coarse meshes of k-points, the list's energies can be several meV off.", "The crystal's relaxation moved far from the starting structure.", "The crystal's relaxation began in space group P2_1/c with 28 atoms in the primitive cell, and ended within 0.03 Å of the higher symmetry of space group Pnma.", "Another structure of this formula, one from the Materials Project in space group I4/mmm, lies 62 meV per atom below the crystal.", "Spins are opposed in all of the Mn–Mn pairs at 4.63 Å and in none at 5.30 Å. The spins form alternating (010) layers, 2.9 Å apart.", "This is the lowest state found from 11 collinear starts. The list's distances and energies, per Mn, are from rougher runs with fewer k-points, on the structure relaxed from parallel spins. With the two compared states relaxed and with the full k-points, this state lies 4.9 meV per Mn below parallel spins. The list leaves out further states, from −2.4 up.", "The electrons with a U may settle in several states, and this is the lowest that a search found in this cell."]}}